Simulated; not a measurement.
{"capacitor": "A film of polar (Pca2₁) Hf₀.₅Zr₀.₅O₂ (111), 6 cation planes thick, at the polar bulk's lattice, between Ru(0001) electrodes, with 1 O removed for each outermost cation at the top face", "model": "It's a periodic stack at 0 K, which starts as one domain with abrupt, coherent interfaces, though the search may move their outermost anions. One slab of the electrode joins the film's top to the next image's bottom, which shorts the capacitor. The cell's area is 45.3 Å², each plane has 4 of the film's cations, and the electrodes are strained onto it. The alloy is one ordered arrangement, with the same composition in every layer, so its gap can differ from a random alloy's. Unless a change is named, the film starts stoichiometric, with each face ending in a whole plane of O, one for each outermost cation. Its polar axis is at about 55° to its normal. Polarisation is counted from the cubic fluorite's, with every O kept between its two planes of cations.", "method": "Plane-wave PAW DFT in VASP 6.6.1 at 520 eV, with 4 irreducible k-points, Gaussian smearing of 0.15 eV and no spin. For each face the learned potential PET-MAD proposed structures, from a basin-hopping search of the registry and the outermost atoms' places, at one orientation of the electrode. Where it found several low ones, they were ranked by three DFT steps each, in a film of 4 cation planes whose middle was held as in the bulk. The whole stack's atoms and its third cell vector were then relaxed in r²SCAN+rVV10, with PET-MAD proposing the steps. Every other method is a single point on that structure. A barrier is the distance from the Fermi level to the film's band edge, extrapolated to its outermost cations along the straight line of the electrostatic potential at its middle's atoms, whose slope is the field. In a polar (001) fluorite that line is fitted with a tail from each face, which falls to 31% a plane, so its field is the one that the middle would have without the faces' distortions. r²SCAN+rVV10's edges are those of a crystal that repeats the film's middle, on a Γ-centred mesh and without spin–orbit coupling. Each other method's edges are those, moved by its difference from r²SCAN+rVV10 in the bulk. r²SCAN+rVV10, PBEsol, LDA and RPBE, whose gaps are too small, are each self-consistent in the whole stack, as is TASK, whose gap is wider. The values with HSE06's edges keep r²SCAN+rVV10's potential and Fermi level in the stack. The polarisation is the Berry phase of the crystal that repeats the middle, and the displacement field adds the electrons' response to the film's field, by PBEsol's optical permittivity. A layer's offset is null where it lacks a fifth or more of the bulk's anions. A contact is a pair within 1.2 times the sum of its covalent radii, and isn't a bond where anions lie between two metals.", "known_errors": "These ideal interfaces miss our marks against measured ones, which are rough, oxidised and full of defects. Our 52 barriers with HSE06's edges are a mean of 0.6 eV (28%) off, counting three that we couldn't calculate as wholly wrong, and their changes between electrodes 0.47 eV (94%), with 71% of signs right. In GaN the Fermi level always came out too near the valence band, by up to 1.2 eV. In our own tests, HSE06 in the whole stack differed from its edges alone by a mean of 0.15 eV, and by up to 0.7 (25%). An electrode twice as thick moved two stacks' barriers by up to 0.07 eV (3%), and Quantum ESPRESSO matched VASP's PBEsol barriers to a mean of 0.01 eV (under 1%). The barriers' changes on switching also miss our mark. Eight are a mean of 0.7 eV (130%) from measured ones, which is worse than guessing no change. SrRuO₃'s screening length on BaTiO₃ is 2.1 and 3.4 times two measured ones. An electrode twice as thick moved two stacks' changes by 0.05 eV (14 and 10%). The four built-in voltages that we checked against measurements were a mean of 1.3 V (about 190%) off, and two had the wrong sign. These energies have no measured values to be checked against. Faces of nearly the same energy can have very different barriers, and the search can miss a lower one. Between HfO₂, Hf₀.₅Zr₀.₅O₂ and ZrO₂ on one electrode, beyond the usual shift between those films, 30% of the barriers differed by over 0.25 eV (14% of their mean), and the worst by 2.5 eV, which can reverse the change on switching. So such a difference may come from the face that was found, and not from the film or electrode.", "numerical_checks": {"polarised_upwards": "The relaxation took 5 DFT points, and left a largest force of 0.017 eV/Å. A single point with spin ended with no moment over 0.05 µB. A finer k-mesh moves PBEsol's barriers by up to 0.003 eV (0.1% of its gap), and the voltage across the film from -0.236 to -0.232 V (by 2%).", "polarised_downwards": "The relaxation took 5 DFT points, and left a largest force of 0.021 eV/Å. A single point with spin ended with no moment over 0.05 µB. A finer k-mesh moves PBEsol's barriers by up to 0.016 eV (0.4% of its gap), and the voltage across the film from -0.369 to -0.350 V (by 5%)."}, "the_film's_bulk": {"lattice": "stress-free", "atoms_in_its_cell": 12, "that_cell's_r²SCAN+rVV10_edges_A": [5.245, 5.035, 5.057], "angles_deg": [90.0, 90.0, 90.0], "gaps_eV": {"r²SCAN+rVV10": 4.59, "PBEsol": 4.03, "LDA": 3.97, "RPBE": 4.14, "TASK": 5.33, "HSE06": 5.75}, "the_polar_phase's_r²SCAN+rVV10_polarisation_across_the_film_uC_per_cm2": 31.9, "its_PBEsol_optical_permittivity": 5.31}, "the_electrodes": {"crystal": "hcp Ru", "face": "Ru(0001)", "r²SCAN+rVV10_bulk_a_b_c_A": [2.699, 2.699, 4.255], "principal_strains_to_fit_the_film_percent": [2.6, -0.1], "atomic_planes": 6, "atoms_in_its_first_plane": {"Ru": 7}}, "on_switching": {"about": "Each polarity has its own lowest interfaces, so these include any change in their bonding or registry, which a real electrode may not follow. The effective screening length is ε₀ times the barrier's change over the displacement field's, and is negative where that bonding outweighs the imperfect screening.", "the_bottom_electrode": {"electron_barrier_with_the_polarisation_pointing_away_less_towards_it_eV": {"r²SCAN+rVV10": -0.26, "PBEsol": -0.23, "LDA": -0.22, "RPBE": -0.23, "TASK": -0.26, "the_methods_agree_in_sign": "yes", "PBEsol_on_a_finer_k-mesh": -0.23}, "r²SCAN+rVV10_effective_screening_length_A": -0.035}, "the_top_electrode": {"electron_barrier_with_the_polarisation_pointing_away_less_towards_it_eV": {"r²SCAN+rVV10": 0.13, "PBEsol": 0.1, "LDA": 0.1, "RPBE": 0.11, "TASK": 0.19, "the_methods_agree_in_sign": "yes", "PBEsol_on_a_finer_k-mesh": 0.11}, "r²SCAN+rVV10_effective_screening_length_A": 0.017}, "built-in_voltage_as_the_top's_electron_barrier_less_the_bottom's_interpolated_to_no_displacement_field_V": {"r²SCAN+rVV10": -0.35, "PBEsol": -0.29, "LDA": -0.29, "RPBE": -0.3, "TASK": -0.44, "the_methods_agree_in_sign": "yes"}, "mean_of_the_two_electron_barriers_upwards_less_downwards_eV": {"r²SCAN+rVV10": -0.19, "PBEsol": -0.16, "LDA": -0.16, "RPBE": -0.17, "TASK": -0.23, "the_methods_agree_in_sign": "yes"}, "energy_polarised_upwards_less_downwards_J_per_m2": {"r²SCAN+rVV10": 0.23, "PBEsol": 0.24, "LDA": 0.25, "RPBE": 0.18, "the_methods_agree_in_sign": "yes", "PBEsol_on_a_finer_k-mesh": 0.25}, "r²SCAN+rVV10_voltage_on_the_top_electrode_that_would_make_both_equally_stable_to_first_order_V": -0.36}, "what_the_change_does": {"about": "These are against the same capacitor with no change. The changed face was searched afresh, so they include any change in its reconstruction or registry, which can outweigh a small change's own effect. The O goes to O₂ at 0 K, with no zero-point energy or correction of the molecule's binding.", "without_the_change": "It stays polar, with 109% of the bulk's polarisation across its middle.", "polarised_upwards": {"outcome": "It stays polar, with 86% of the bulk's polarisation across its middle.", "shift_of_the_top's_electron_barrier_eV": {"r²SCAN+rVV10": -0.6, "PBEsol": -0.52, "LDA": -0.51, "RPBE": -0.53, "TASK": -0.74, "the_methods_agree_in_sign": "yes"}, "energy_of_the_change_eV_for_each_atom_removed": {"r²SCAN+rVV10": 4.4, "PBEsol": 4.04, "LDA": 4.51, "RPBE": 3.52, "the_methods_agree_in_sign": "yes", "PBEsol_on_a_finer_k-mesh": 4.03}}, "polarised_downwards": {"outcome": "It stays polar, with 118% of the bulk's polarisation across its middle.", "shift_of_the_top's_electron_barrier_eV": {"r²SCAN+rVV10": -0.26, "PBEsol": -0.24, "LDA": -0.23, "RPBE": -0.23, "TASK": -0.33, "the_methods_agree_in_sign": "yes"}, "energy_of_the_change_eV_for_each_atom_removed": {"r²SCAN+rVV10": 4.24, "PBEsol": 3.87, "LDA": 4.33, "RPBE": 3.39, "the_methods_agree_in_sign": "yes", "PBEsol_on_a_finer_k-mesh": 3.86}}}, "polarised_upwards": {"outcome": "It stays polar, with 86% of the bulk's polarisation across its middle.", "between_the_outermost_cation_planes_A": 14.8, "barriers_at_the_bottom_and_top_eV": {"HSE06's edges on r²SCAN+rVV10's line-up": {"for_electrons": [2.14, 1.85], "for_holes": [3.59, 3.88]}, "r²SCAN+rVV10": {"for_electrons": [1.72, 1.43], "for_holes": [2.85, 3.15]}, "PBEsol": {"for_electrons": [1.46, 1.22], "for_holes": [2.55, 2.78]}, "LDA": {"for_electrons": [1.41, 1.17], "for_holes": [2.54, 2.78]}, "RPBE": {"for_electrons": [1.53, 1.28], "for_holes": [2.59, 2.84]}, "TASK": {"for_electrons": [2.07, 1.66], "for_holes": [3.23, 3.65]}, "PBEsol_on_a_finer_k-mesh": {"for_electrons": [1.46, 1.23], "for_holes": [2.55, 2.78]}}, "upward_field_in_the_film_MV_per_cm": {"r²SCAN+rVV10": -2.0, "PBEsol": -1.6, "LDA": -1.6, "RPBE": -1.7, "TASK": -2.8}, "r²SCAN+rVV10_in_the_middle": {"upward_polarisation_of_its_structure_at_no_field_uC_per_cm2": 27.3, "upward_displacement_field_uC_per_cm2": 26.4, "strain_across_the_film_percent": 0.2}, "r²SCAN+rVV10_cation_planes_from_the_bottom": {"height_A": [0.0, 2.97, 5.92, 8.88, 11.83, 14.8], "cations'_offset_above_their_layer's_anions_A": [0.13, 0.16, 0.15, 0.15, 0.14, null], "that_offset_in_the_bulk_A": [0.17, 0.17, 0.17, 0.17, 0.17, 0.17], "states_at_the_Fermi_level_per_eV_and_cation": [0.096, 0.0057, 0.00032, 0.00075, 0.017, 0.25], "cations'_mean_Bader_charge_e": [2.56, 2.67, 2.67, 2.67, 2.66, 2.01]}, "r²SCAN+rVV10_interfaces": {"bottom": {"outermost_cations_to_the_electrode's_first_plane_A": 2.87, "that_plane's_buckling_A": 0.15, "outermost_non-metals'_heights_beyond_those_cations_A": {"O": [0.7, 0.76, 0.8, 0.95]}, "contacts_from_the_film_to_the_electrode": [{"pair": "O–Ru", "per_nm2": 11.0, "shortest_and_mean_A": [1.99, 2.19]}, {"pair": "Zr–Ru", "per_nm2": 17.7, "shortest_and_mean_A": [2.93, 3.42]}, {"pair": "Hf–Ru", "per_nm2": 15.5, "shortest_and_mean_A": [2.99, 3.42]}], "Bader_charge_of_the_electrode's_nearer_half_e_per_nm2": 1.14, "outermost_non-metals'_mean_Bader_charges_e": {"O": -1.24}, "search": "Of 192 structures relaxed on PET-MAD, no other was distinct and low enough to try in DFT."}, "top": {"outermost_cations_to_the_electrode's_first_plane_A": 2.3, "that_plane's_buckling_A": 0.28, "contacts_from_the_film_to_the_electrode": [{"pair": "Zr–Ru", "per_nm2": 22.1, "shortest_and_mean_A": [2.51, 3.14]}, {"pair": "Hf–Ru", "per_nm2": 17.7, "shortest_and_mean_A": [2.68, 3.01]}], "Bader_charge_of_the_electrode's_nearer_half_e_per_nm2": -6.64, "search": "Of 192 structures relaxed on PET-MAD, no other was distinct and low enough to try in DFT."}}, "r²SCAN+rVV10_structure": {"formula": "O44Hf12Zr12Ru42", "cell_A": [[-3.486, 6.227, 0.0], [-7.27, 0.0, 0.0], [1.285, 1.818, 30.437]], "only_these_atoms_are_printed": "those from 0.7 Å inside the outermost cations' planes to 3.7 Å outside", "atoms_x_y_z_A": "Ru -5.79 2.94 -2.93; Ru -7.83 4.69 -2.92; Ru -3.77 1.13 -2.90; Ru -6.30 0.36 -2.87; Ru -1.17 1.99 -2.86; Ru -3.25 3.81 -2.81; Ru -5.31 5.57 -2.78; O -7.80 4.44 -0.95; O -1.09 1.62 -0.80; O -5.66 1.07 -0.76; O -3.29 4.18 -0.70; O -5.46 5.34 -0.40; Hf -3.53 6.19 -0.09; Zr -5.20 3.18 -0.08; Zr -7.34 6.22 -0.04; Hf -8.95 3.23 0.21; O -3.53 2.01 0.56; Hf -6.73 4.35 14.71; Zr -3.31 4.31 14.80; Hf -4.90 1.39 14.81; Zr -1.03 1.24 14.87; Ru -8.27 2.79 17.01; Ru -3.49 1.82 17.05; Ru -5.50 3.60 17.05; Ru -6.25 0.84 17.06; Ru -7.65 5.38 17.10; Ru -5.03 6.21 17.16; Ru -2.96 4.48 17.28"}}, "polarised_downwards": {"outcome": "It stays polar, with 118% of the bulk's polarisation across its middle.", "between_the_outermost_cation_planes_A": 14.73, "barriers_at_the_bottom_and_top_eV": {"HSE06's edges on r²SCAN+rVV10's line-up": {"for_electrons": [2.4, 1.98], "for_holes": [3.34, 3.76]}, "r²SCAN+rVV10": {"for_electrons": [1.98, 1.56], "for_holes": [2.61, 3.03]}, "PBEsol": {"for_electrons": [1.69, 1.32], "for_holes": [2.33, 2.69]}, "LDA": {"for_electrons": [1.64, 1.27], "for_holes": [2.33, 2.69]}, "RPBE": {"for_electrons": [1.76, 1.39], "for_holes": [2.37, 2.74]}, "TASK": {"for_electrons": [2.34, 1.85], "for_holes": [2.98, 3.46]}, "PBEsol_on_a_finer_k-mesh": {"for_electrons": [1.69, 1.34], "for_holes": [2.33, 2.68]}}, "upward_field_in_the_film_MV_per_cm": {"r²SCAN+rVV10": -2.9, "PBEsol": -2.5, "LDA": -2.5, "RPBE": -2.5, "TASK": -3.3}, "r²SCAN+rVV10_in_the_middle": {"upward_polarisation_of_its_structure_at_no_field_uC_per_cm2": -37.5, "upward_displacement_field_uC_per_cm2": -38.9, "strain_across_the_film_percent": -0.1}, "r²SCAN+rVV10_cation_planes_from_the_bottom": {"height_A": [0.0, 2.93, 5.87, 8.82, 11.77, 14.73], "cations'_offset_above_their_layer's_anions_A": [-0.24, -0.19, -0.2, -0.19, -0.2, null], "that_offset_in_the_bulk_A": [-0.17, -0.17, -0.17, -0.17, -0.17, -0.17], "states_at_the_Fermi_level_per_eV_and_cation": [0.15, 0.0073, 0.00042, 0.00045, 0.0093, 0.23], "nearest_phase_of_each_layer": ["polar downwards, but distorted", "polar downwards", "polar downwards", "polar downwards", "polar downwards", null], "cations'_mean_Bader_charge_e": [2.51, 2.67, 2.67, 2.67, 2.67, 2.13]}, "r²SCAN+rVV10_interfaces": {"bottom": {"outermost_cations_to_the_electrode's_first_plane_A": 2.79, "that_plane's_buckling_A": 0.16, "outermost_non-metals'_heights_beyond_those_cations_A": {"O": [-0.36, 0.64, 0.72, 0.78]}, "contacts_from_the_film_to_the_electrode": [{"pair": "O–Ru", "per_nm2": 6.6, "shortest_and_mean_A": [2.04, 2.09]}, {"pair": "Zr–Ru", "per_nm2": 17.7, "shortest_and_mean_A": [2.94, 3.39]}, {"pair": "Hf–Ru", "per_nm2": 13.3, "shortest_and_mean_A": [2.97, 3.28]}], "Bader_charge_of_the_electrode's_nearer_half_e_per_nm2": -0.89, "outermost_non-metals'_mean_Bader_charges_e": {"O": -1.27}, "search": "PET-MAD relaxed 192 structures, and DFT tried 4. In J/m² over the chosen one they had 0.00, 0.05, 0.06, 0.30 in r²SCAN+rVV10, roughly, and 0.00, 0.02, 0.09, 0.31 on PET-MAD."}, "top": {"outermost_cations_to_the_electrode's_first_plane_A": 2.38, "that_plane's_buckling_A": 0.19, "contacts_from_the_film_to_the_electrode": [{"pair": "O–Ru", "per_nm2": 2.2, "shortest_and_mean_A": [2.22, 2.22]}, {"pair": "Hf–Ru", "per_nm2": 17.7, "shortest_and_mean_A": [2.57, 3.08]}, {"pair": "Zr–Ru", "per_nm2": 19.9, "shortest_and_mean_A": [2.63, 3.16]}], "Bader_charge_of_the_electrode's_nearer_half_e_per_nm2": -5.24, "search": "PET-MAD relaxed 192 structures, and DFT tried 2. In J/m² over the chosen one they had 0.00, 0.05 in r²SCAN+rVV10, roughly, and 0.00, 0.30 on PET-MAD."}}, "r²SCAN+rVV10_structure": {"formula": "Hf12Zr12O44Ru42", "cell_A": [[-3.486, 6.227, 0.0], [-7.27, 0.0, 0.0], [1.748, 1.333, 30.351]], "only_these_atoms_are_printed": "those from 0.7 Å inside the outermost cations' planes to 3.7 Å outside", "atoms_x_y_z_A": "Ru -8.30 2.13 -2.85; Ru -6.21 0.37 -2.82; Ru -5.63 2.97 -2.81; Ru -3.00 3.87 -2.80; Ru -3.56 1.27 -2.77; Ru -7.74 4.81 -2.75; Ru -4.94 5.78 -2.69; O -5.81 2.82 -0.78; O -7.90 4.48 -0.72; O -4.33 6.08 -0.64; Hf -5.97 4.83 -0.08; Zr -9.79 4.90 -0.06; Zr -7.63 1.94 0.00; Hf -4.13 1.93 0.13; O -2.24 2.66 0.36; O -5.84 0.70 0.56; O -7.45 4.22 14.14; Hf -1.91 3.02 14.63; Zr -5.68 3.12 14.70; Zr -3.64 0.01 14.76; Hf -7.36 0.31 14.81; O -5.41 0.99 14.89; Ru -7.58 2.31 17.02; Ru -5.47 0.57 17.07; Ru -2.35 4.14 17.07; Ru -4.43 5.77 17.10; Ru -2.89 1.45 17.11; Ru -6.93 4.96 17.14; Ru -4.90 3.20 17.21"}}, "run_times": ["r²SCAN+rVV10 relaxation of the film's bulk crystal in VASP (12 atoms): 830 s on 32 vCPUs (AMD EPYC).", "r²SCAN+rVV10, PBEsol, LDA, RPBE, TASK band edges of the film's bulk crystal in VASP (12 atoms): 117 s on 32 vCPUs (AMD EPYC).", "HSE06 band edges of the film's bulk crystal in VASP (12 atoms): 3,415 s on 32 vCPUs (AMD EPYC).", "r²SCAN+rVV10 Berry phases and PBEsol optical permittivity of the film's bulk crystal in VASP (12 atoms): 938 s on 32 vCPUs (AMD EPYC).", "r²SCAN+rVV10 relaxation of an electrode's bulk crystal in VASP (2 atoms): 217 s on 16 vCPUs (AMD EPYC).", "r²SCAN+rVV10 relaxation and single points of a molecule in VASP (2 atoms): 313 s on 16 vCPUs (AMD EPYC).", "search for an interface's structure with the learned potential PET-MAD, 4 runs (74 to 78 atoms): 348 to 415 s each on 32 vCPUs (AMD EPYC, Intel Xeon).", "first relaxation of a capacitor with the learned potential PET-MAD, 9 runs (86 to 114 atoms): 14 to 27 s each on 8 vCPUs (AMD EPYC, Intel Xeon).", "r²SCAN+rVV10 relaxation of a capacitor in VASP, with steps from PET-MAD, 9 runs (86 to 114 atoms): 1,007 to 3,980 s each on 32 vCPUs (AMD EPYC, Intel Xeon).", "r²SCAN+rVV10 single point of a capacitor in VASP, with Bader charges by critic2, 3 runs (110 to 114 atoms): 701 to 1,168 s each on 32 vCPUs (AMD EPYC, Intel Xeon).", "PBEsol, LDA, RPBE single points of a capacitor in VASP, 3 runs (110 to 114 atoms): 705 to 815 s each on 32 vCPUs (AMD EPYC).", "PBEsol single point of a capacitor in VASP, 3 runs (110 to 114 atoms): 557 to 1,480 s each on 32 vCPUs (AMD EPYC, Intel Xeon).", "r²SCAN+rVV10 single point of a capacitor with spin in VASP, 3 runs (110 to 114 atoms): 1,820 to 2,479 s each on 32 vCPUs (Intel Xeon).", "TASK single point of a capacitor in VASP, 3 runs (110 to 114 atoms): 727 to 948 s each on 32 vCPUs (Intel Xeon).", "r²SCAN+rVV10 band edges and Berry phase of a crystal that repeats the film's middle in VASP, 3 runs (12 atoms): 73 to 121 s each on 32 vCPUs (AMD EPYC)."]}